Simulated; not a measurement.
{"formula": "Rb2CeI4Br2", "space_group": "C2/m", "property": "electric field gradients and quadrupole couplings", "method": {"name": "r²SCAN+rVV10", "program": "dft", "known_error": "In our tests on 74 crystals, 83 quadrupole couplings of various elements lay typically 10% from the measured ones, and within 25% four times in five, though small ones can be far off."}, "notes": ["The gradients are for atoms at rest. Vzz is the tensor's principal value of largest size. A coupling is the size of eQVzz/h, for the isotope's tabulated quadrupole moment Q (Stone, IAEA, INDC(NDS)-0833, 2021).", "Spin–orbit coupling is left out, which can move the gradients at and beside Ce and I. In our tests it moved some heavy elements' by next to nothing, and Bi's in Bi₂Se₃ by over half.", "The remaining notes are on the crystal's structure and ground state.", "r²SCAN leaves the 4f electron of trivalent Ce at the Fermi level, which can make an insulator a metal. A partly filled 4f shell has several states in r²SCAN, and a calculation can end in one that is up to 0.1 eV per atom above the lowest."], "caution": "The crystal's structure or ground state is in some doubt; see the notes after the results.", "values": {"sites": {"Rb": {"Vzz_1e21_V_per_m2": -1.31, "asymmetry": 0.18, "isotope": "87Rb", "quadrupole_coupling_size_MHz": 4.21, "highest_NQR_line_MHz": 2.12}, "Ce": {"Vzz_1e21_V_per_m2": -7.4, "asymmetry": 0.2}, "I": {"Vzz_1e21_V_per_m2": 11.9, "asymmetry": 0.53, "isotope": "127I", "quadrupole_coupling_size_MHz": 198, "highest_NQR_line_MHz": 56.6}, "Br": {"Vzz_1e21_V_per_m2": 7.09, "asymmetry": 0.73, "Vzz_axis": "towards a neighbouring Ce", "isotope": "79Br", "quadrupole_coupling_size_MHz": 52.9, "highest_NQR_line_MHz": 28.7}}}, "structure": {"cell": {"a": 13.415, "b": 8.266, "c": 6.693, "beta": 97.9}, "sites": [["Rb", "4i", 0.3449, 0, 0.7208], ["Ce", "2a", 0, 0, 0], ["I", "8j", 0.104, 0.2597, 0.7871], ["Br", "4i", 0.157, 0, 0.3096]], "relaxed_in": "r²SCAN+rVV10", "starting_structure": "a calculated one from the Alexandria database"}, "ground_state": {"method": "r²SCAN+rVV10", "program": "dft", "energy_above_hull_meV_per_atom": 48, "magnetic_order": "none"}, "notes_on_the_results": {"notes": ["By Löwdin's projections, Br's p orbital along the axis of Vzz holds 1.73 electrons, and the two across it 1.84 each on average. These counts move charge from anions to cations, so they compare only between sites with like neighbours, and to about 0.03 electron. In our tests an imbalance of under 0.2 electron followed the gradient poorly.", "The remaining notes are on the crystal's structure and ground state.", "At its size, the gap in r²SCAN+rVV10 is typically 20 to 40% too narrow, by our tests, and can be under half the real one.", "Its Ce comes out tetravalent, with no moment, which is doubtful in a compound without N, O, F or Cl: in our tests Ce was trivalent in all 30 such compounds that had a gap and a measured structure, though most of their formulas ask for that. So the real crystal, if it exists, may have moments on Ce, and then a narrower gap or none, whatever the method's usual error."]}, "run_times": {"this_property": ["r²SCAN+rVV10 single point with electric field gradients (9 atoms, 120 k-points): 32 s on 16 vCPUs (Intel Xeon).", "r²SCAN+rVV10 single point (9 atoms, 120 k-points): 20 s on 16 vCPUs (Intel Xeon).", "Together these used 14 vCPU-minutes."]}}